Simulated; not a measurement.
{"material": "amorphous Ge₃₃In₁₁Te₅₆", "family": "infrared chalcogenide glasses", "design": {"base": "Te", "second": "In", "second_percent": 11, "third": "Ge", "third_percent": 33, "fourth": null, "fourth_percent": 0}, "nominal_atomic_percent": {"Ge": 33.0, "In": 11.0, "Te": 56.0}, "method": "One cell of this glass, which learned potentials quenched from the melt and DFT then relaxed. One cell's values scatter about the glass's. The melts were cooled under a load, which was chosen to bring six trial glasses near their measured densities. So fast a quench leaves more disorder than a real glass has, and the composition may really crystallise or unmix. VASP then calculated the cells in r²SCAN+rVV10 at one k-point, without spin. A learned potential proposes how the ions follow a strain or a field, and directions in which it slides are pinned. That can leave one cell's modulus a fifth too high. The moduli are Voigt's averages, an upper bound. Neighbours are counted within 0.4 Å of the sum of their covalent radii but not across four-membered rings, and their means are over the atoms. The mean bond length averages each kind of bond's median. The formation energy is from the elements' crystals and molecules, with no correction. The electrons' responses are plain r²SCAN's. The spectrum is of independent electrons on a finer mesh, with the empty bands raised by HSE06's shift. Tauc's line is fitted where α is 100,000 to 400,000 per cm. The index is at 1550 nm, from that spectrum alone. The index leaves out the defects' absorption, below the Tauc gap or under 0.25 eV in r²SCAN. A nearly gapless cell's index can be a fifth from the others'.", "check_against_measurements": {"summary": "Against measurements on chalcogenide films and glasses, this method's mean error, and its root-mean-square error in a change, were: density 3% low and 4% (32 cases, and 1 with no value); Young's modulus 14% low and 20% (32 cases); index 7% high and 11% (18 cases); dielectric constant κ 4% high and 24% (8 cases, and 2 with no value); Tauc gap 22% low and 29% (27 cases). Over amorphous materials of all sorts, they were 1% high and 2% for 50 bond lengths, and 1% high and 13% for 53 coordination numbers. Between like materials the Tauc gap did no better than predicting no change. There were too few cases to judge dielectric constant κ. No formation energy or thermal conductivity was compared.", "properties": {"density": {"bar": "met", "least_change_taken_as_resolved": "10%"}, "Young's modulus": {"bar": "missed, with an error in a change of 20%, against a bar of 13% and 44% for predicting no change", "least_change_taken_as_resolved": "22%"}, "refractive index": {"bar": "missed, with an error in a change of 11%, against a bar of 3.5% and 22% for predicting no change", "least_change_taken_as_resolved": "13%"}, "mean bond length": {"bar": "missed, with an error in a change of 2.7% among films, against a bar of 2% and 22% for predicting no change", "least_change_taken_as_resolved": "4%"}, "mean coordination number": {"bar": "missed, with an error in a change of 13% (15% among films), against a bar of 10% and 69% for predicting no change", "least_change_taken_as_resolved": "17%"}}, "failed": {"Tauc gap, between like materials": "an error in a change of 29%, against a bar of 9% and 24% for predicting no change"}}, "atoms_in_the_cell": {"Ge": 34, "In": 12, "Te": 57}, "density_g_per_cm3": 5.546, "youngs_modulus_gpa": 29.003, "mean_coordination": 2.932, "mean_bond_length_angstrom": 2.727, "formation_energy_ev_per_atom": -0.049, "bulk_modulus_gpa": 20.098, "shear_modulus_gpa": 11.514, "failures": [], "structure_from_the_learned_potential": {"cubic_cell_side_angstrom": 14.876, "positions_angstrom": {"Ge": [[12.911, 6.488, 2.225], [1.665, 11.318, 2.832], [7.591, 8.198, 6.158], [3.915, 6.598, 6.33], [8.527, 1.446, 13.372], [13.871, 12.713, 12.451], [2.815, 7.565, 2.165], [9.205, 0.984, 2.513], [1.182, 1.922, 12.891], [12.109, 14.401, 9.086], [2.115, 9.997, 4.92], [12.567, 7.611, 9.015], [9.066, 6.369, 9.333], [7.983, 3.234, 2.272], [2.832, 4.424, 10.441], [0.385, 5.879, 5.386], [10.17, 3.194, 7.954], [7.416, 10.621, 12.871], [0.727, 8.28, 6.033], [12.56, 3.001, 6.666], [5.693, 8.384, 14.612], [10.38, 8.223, 12.263], [0.799, 5.627, 11.488], [6.972, 12.734, 6.928], [4.554, 13.079, 5.937], [7.362, 3.81, 11.532], [10.488, 0.7, 4.693], [1.484, 3.99, 6.646], [9.39, 13.94, 6.523], [6.115, 11.873, 9.126], [11.915, 1.5, 14.346], [0.345, 14.535, 13.526], [9.403, 10.228, 9.044], [14.504, 4.856, 14.83]], "In": [[4.287, 9.857, 8.969], [9.69, 9.675, 1.388], [13.022, 10.383, 4.189], [0.52, 0.098, 6.285], [8.551, 5.9, 2.402], [3.907, 12.261, 12.305], [6.88, 1.501, 5.207], [13.188, 12.601, 1.477], [5.234, 11.534, 1.42], [10.585, 4.902, 14.229], [5.056, 0.706, 1.234], [3.697, 4.903, 14.096]], "Te": [[9.925, 7.524, 7.149], [8.206, 12.207, 10.716], [13.512, 9.576, 6.803], [11.23, 12.328, 7.527], [1.284, 5.034, 3.091], [9.798, 14.632, 0.178], [6.669, 1.149, 11.583], [11.479, 3.27, 1.456], [7.958, 8.206, 10.838], [11.601, 13.683, 11.63], [3.592, 0.561, 6.614], [9.276, 0.709, 8.646], [6.946, 9.407, 2.024], [3.756, 13.062, 3.344], [14.052, 3.615, 12.301], [7.327, 14.211, 3.384], [2.096, 2.607, 4.496], [10.649, 7.696, 3.188], [1.495, 6.675, 13.827], [10.874, 11.854, 2.989], [3.759, 4.097, 7.97], [6.394, 0.947, 7.871], [7.681, 10.68, 5.32], [9.38, 3.053, 5.337], [2.723, 1.859, 10.836], [8.418, 6.604, 14.531], [14.64, 12.799, 4.015], [11.696, 9.829, 10.415], [14.029, 0.373, 0.88], [7.542, 4.316, 8.814], [6.917, 2.932, 14.776], [2.516, 13.51, 14.404], [4.912, 5.455, 11.628], [5.781, 7.62, 8.0], [10.207, 3.025, 12.09], [6.268, 12.883, 14.05], [12.748, 5.506, 5.739], [5.032, 6.166, 1.305], [0.466, 11.755, 10.545], [12.643, 6.843, 14.342], [3.693, 9.558, 11.672], [13.067, 1.379, 4.596], [5.547, 3.148, 3.427], [14.55, 7.862, 10.851], [11.267, 5.645, 10.473], [4.356, 13.63, 9.928], [2.72, 11.469, 7.087], [3.325, 9.709, 0.39], [6.874, 6.159, 4.698], [13.903, 10.874, 14.292], [2.408, 2.634, 0.226], [14.722, 2.737, 8.221], [2.103, 7.643, 8.136], [4.2, 8.641, 4.292], [10.001, 10.693, 13.701], [14.49, 8.734, 2.449], [14.814, 14.122, 9.202]]}}, "structure_relaxed_by_dft": {"cubic_cell_side_angstrom": 14.933, "positions_angstrom": {"Ge": [[12.951, 6.539, 2.219], [1.648, 11.313, 2.783], [7.658, 8.193, 6.178], [3.925, 6.608, 6.302], [8.565, 1.349, 13.468], [13.944, 12.732, 12.594], [2.967, 7.614, 2.263], [9.218, 0.988, 2.53], [1.169, 1.866, 12.967], [12.218, 14.495, 9.154], [2.128, 10.084, 4.922], [12.557, 7.592, 9.024], [9.061, 6.369, 9.456], [8.097, 3.299, 2.241], [2.756, 4.341, 10.427], [0.412, 6.026, 5.35], [10.14, 3.334, 7.932], [7.455, 10.659, 12.888], [0.704, 8.415, 6.066], [12.551, 3.069, 6.698], [5.762, 8.404, 14.659], [10.407, 8.256, 12.356], [0.69, 5.571, 11.481], [7.108, 12.847, 6.924], [4.727, 13.073, 5.831], [7.386, 3.771, 11.677], [10.412, 0.743, 4.764], [1.336, 4.061, 6.643], [9.432, 14.075, 6.632], [6.223, 11.921, 9.094], [12.003, 1.55, 14.424], [0.352, 14.552, 13.639], [9.364, 10.179, 9.104], [14.536, 4.872, 0.006]], "In": [[4.352, 9.924, 8.919], [9.76, 9.798, 1.367], [12.992, 10.445, 4.278], [0.668, 0.089, 6.4], [8.565, 6.009, 2.366], [3.949, 12.373, 12.277], [6.803, 1.525, 5.136], [13.239, 12.723, 1.607], [5.254, 11.551, 1.368], [10.648, 4.888, 14.235], [4.997, 0.715, 1.317], [3.682, 4.941, 14.121]], "Te": [[9.963, 7.397, 7.212], [8.277, 12.215, 10.754], [13.5, 9.651, 6.91], [11.181, 12.405, 7.641], [1.574, 5.226, 3.088], [9.938, 14.662, 0.255], [6.716, 1.079, 11.634], [11.553, 3.335, 1.483], [7.96, 8.242, 10.937], [11.711, 13.753, 11.696], [3.878, 0.55, 6.313], [9.332, 0.81, 8.686], [7.02, 9.449, 2.032], [3.766, 13.075, 3.281], [14.08, 3.531, 12.467], [7.302, 14.288, 3.308], [1.488, 2.626, 4.446], [10.685, 7.776, 3.178], [1.462, 6.645, 13.786], [10.867, 11.958, 3.045], [3.646, 4.072, 7.941], [6.423, 0.924, 7.816], [7.939, 10.707, 5.412], [9.367, 3.12, 5.343], [2.567, 1.781, 10.805], [8.472, 6.616, 14.469], [14.721, 12.799, 4.092], [11.723, 9.832, 10.427], [14.107, 0.415, 0.942], [7.496, 4.328, 8.975], [6.971, 2.829, 14.856], [2.589, 13.583, 14.443], [4.897, 5.307, 11.615], [5.827, 7.626, 8.016], [10.255, 2.885, 12.174], [6.313, 12.932, 14.067], [12.818, 5.488, 5.551], [5.08, 6.184, 1.277], [0.592, 11.787, 10.761], [12.68, 6.886, 14.38], [3.851, 9.642, 11.669], [12.98, 1.181, 4.813], [5.595, 3.306, 3.377], [14.529, 7.821, 10.893], [11.27, 5.659, 10.605], [4.446, 13.71, 9.874], [2.778, 11.602, 7.037], [3.328, 9.677, 0.392], [6.872, 6.132, 4.718], [13.951, 10.939, 14.515], [2.448, 2.636, 0.186], [14.67, 2.877, 8.304], [2.134, 7.705, 8.134], [4.281, 8.721, 4.383], [10.099, 10.761, 13.703], [14.475, 8.844, 2.486], [14.866, 14.046, 9.263]]}}, "run_times": ["melt and quench on a learned NEP in LAMMPS, and an anneal on PET-MAD-S 1.6, 6 runs (96 to 103 atoms): 683 to 1,848 s each on 4 vCPUs (AMD EPYC).", "r²SCAN+rVV10 relaxation in VASP, 6 runs (96 to 103 atoms): 417 to 777 s each on 16 vCPUs (AMD EPYC, Intel Xeon).", "r²SCAN response to a field in VASP, with no result, 2 runs: 45 to 56 s each on 16 vCPUs (Intel Xeon).", "r²SCAN+rVV10 elastic constants in VASP, 6 runs (96 to 103 atoms): 702 to 1,306 s each on 16 vCPUs (AMD EPYC, Intel Xeon).", "HSE06 levels in VASP, 4 runs (96 to 103 atoms): 156 to 223 s each on 16 vCPUs (AMD EPYC, Intel Xeon).", "r²SCAN optical spectrum in VASP, 4 runs (96 to 103 atoms): 397 to 657 s each on 16 vCPUs (AMD EPYC, Intel Xeon).", "r²SCAN response to a field in VASP, 2 runs (101 to 103 atoms): 3,127 to 4,265 s each on 16 vCPUs (AMD EPYC).", "r²SCAN+rVV10 force constants in VASP, 2 runs (101 to 103 atoms): 468 to 706 s each on 16 vCPUs (Intel Xeon)."]}